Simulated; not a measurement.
{"formula": "Y4Rh7Sb6", "space_group": "Im-3m", "property": "orbital make-up of the electronic states", "method": {"name": "r²SCAN, with Löwdin's projections of the states", "program": "our DFT code", "known_error": "In our tests on 61 crystals, our DFT code and VASP agreed within 0.05 eV on a centre and 1 point on a share nine times in ten, but another choice of orbitals often changes a share by 10 to 60% of itself, and typically moves a centre by 0.1 eV, or by 0.3 for an early metal's d and 0.7 for a metal's p."}, "notes": ["Our DFT code projects the states on free atoms' orbitals, made orthogonal by Löwdin's method, and our own script averages over energy, so counts and shares are approximate.", "A shell's centre is the mean energy of the middle 80% of its filled states, over all its element's atoms, and its marks are the means around their 10% and 90% points. Its count includes its share of the bonds, so a formally empty shell has one too.", "Energies are from the Fermi level, and states are counted down to −12 eV, or −17 for Y 4d, Sb 5s and Sb 5p. A shell may have gaps between its marks, so its centre is a mean and needn't be a level. Weight in a distant band can pull a mark far out, and the centre too.", "Densities of states are of both spins, and are converged to about 5%, except beside narrow peaks and in dips. Those at the Fermi level are averaged over about 0.1 eV, so beside a steep edge they take in its tail.", "The rest of the states lies in shells that aren't named, such as most elements' outer s, or in no orbital, as between the atoms. Most metals' empty p shells aren't projected on, so their neighbours' counts and shares take in part of that weight.", "The d shell of Y is wide enough to take in part of the neighbours' states, so its weight in the filled states and at the Fermi level can be too high.", "These states are calculated without spin–orbit coupling, which would split Sb 5p."], "values": {"filled_shells": {"Y 4d": {"electrons_per_atom": 2.2, "centre_eV": -3.18, "lower_mark_eV": null, "upper_mark_eV": -0.7}, "Rh 4d": {"electrons_per_atom": 8.4, "centre_eV": -2.83, "lower_mark_eV": -4.8, "upper_mark_eV": -1.3}, "Sb 5s": {"electrons_per_atom": 1.5, "centre_eV": -10.56, "lower_mark_eV": -11.7, "upper_mark_eV": -6.3}, "Sb 5p": {"electrons_per_atom": 3.4, "centre_eV": -4.18, "lower_mark_eV": -6.0, "upper_mark_eV": -1.5}}, "states_at_the_fermi_level_per_eV_per_atom": 0.47, "mean_states_per_eV_per_atom_in_ranges_from_the_fermi_level": {"−1.5 to 0 eV": 0.44, "−0.3 to 0 eV": 0.38, "0 to 0.3 eV": 0.56, "0 to 1.5 eV": 0.48}, "shares_at_the_fermi_level_percent": {"Rh 4d": 55, "Y 4d": 20, "Sb 5p": 19, "Sb 5s": 4, "the rest": 3}, "states_at_the_fermi_level_per_eV_per_atom_of_its_element": {"Y 4d": 0.39, "Rh 4d": 0.62, "Sb 5s": 0.049, "Sb 5p": 0.25}}, "structure": {"cell": {"a": 8.746}, "sites": [["Y", "8c", 0.25, 0.25, 0.25], ["Rh", "2a", 0, 0, 0], ["Rh", "12d", 0.25, 0, 0.5], ["Sb", "12e", 0.3185, 0, 0]], "relaxed_in": "r²SCAN", "starting_structure": "a calculated one from the Open Quantum Materials Database"}, "ground_state": {"method": "r²SCAN", "program": "our DFT code", "energy_above_hull_meV_per_atom": 0, "magnetic_order": "none"}, "notes_on_the_results": {"notes": ["Part of Y 4d lies far down, among the s bands, which pull its lower mark down to −8.0 eV, so that isn't given as a value.", "Within 1.5 eV of the Fermi level the density of states, per eV and atom and averaged over about 0.1 eV, is highest (0.88) at +0.50 eV. It stays above half of that from −0.03 to +0.72 eV. Within 1.5 eV of the Fermi level it is lowest (0.18) at +1.20 eV."]}, "run_times": {"this_property": ["Our DFT code, r²SCAN single point with density of states (17 atoms, 6×6×6 k-mesh, 11×11×11 k-mesh for the density of states): 16 s on 16 vCPUs (AMD EPYC)."]}}